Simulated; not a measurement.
{"formula": "BaCu4VO(PO4)4", "space_group": "P42_12", "property": "magnetic ground state among collinear orders", "method": {"name": "r²SCAN+U (U = 3 eV on Cu and 1 eV on V)", "program": "dft", "known_error": "On oxides and halides with a U in our tests, it told rightly whether a magnet has a net moment or is an antiferromagnet in 158 of 184, missed measured ordered moments by 0.3 μB on average, and gave an order to 10 of 11 that really have none. Its competing phases and elements may have used one too. Put on one zero, their energies agreed within 0.13 meV per atom in nine of ten, but about one magnetic run in fifty ended in another state."}, "notes": ["The moments are spins alone, and a site's is that within a sphere whose radius is about 0.4 of its atom's shortest bond.", "A label such as O1 counts that element's sites, in the structure's order.", "In our tests on ten oxides and oxychlorides of divalent Cu, the gap in r²SCAN with a U missed measured ones by 0.4 eV on average, and was from 1.0 too narrow to 0.4 too wide."], "caution": "Some of these results are doubtful; see the notes after them.", "values": {"magnetic_order": "antiferromagnetic", "kind_of_order_is_decided_in_this_method": true, "net_moment_μB_per_formula_unit": 0.0, "site_moments_μB": {"Cu": [0.72, -0.72], "V": [0.73, -0.73], "O1": [0.1, -0.1], "O3": [0.05, -0.05], "O5": [0.05, -0.05]}, "list_of_orders": [{"order": "the ground state's order (spins opposed in all of the Cu–Cu pairs at 3.17 Å, half at 3.66 Å and half of the V–V pairs at 6.77 Å)", "energy_meV_per_magnetic_atom": -9.7}, {"order": "spins opposed in all of the Cu–Cu pairs at 3.17 Å, none at 3.66 Å and none of the V–V pairs at 6.77 Å", "energy_meV_per_magnetic_atom": -7.7}, {"order": "spins opposed in all of the Cu–Cu pairs at 3.17 Å, none at 3.66 Å and all of the V–V pairs at 6.77 Å", "energy_meV_per_magnetic_atom": -7.7}, {"order": "Cu opposed to V", "energy_meV_per_magnetic_atom": -6.4}, {"order": "parallel spins", "energy_meV_per_magnetic_atom": 0}]}, "structure": {"cell": {"a": 9.564, "c": 7.183}, "sites": [["Ba", "2a", 0, 0, 0], ["Cu", "8g", 0.0165, 0.2664, 0.403], ["V", "2c", 0, 0.5, 0.9795], ["P", "8g", 0.1864, 0.7218, 0.7383], ["O", "2c", 0, 0.5, 0.2074], ["O", "8g", 0.0982, 0.6693, 0.9014], ["O", "8g", 0.1201, 0.8408, 0.2717], ["O", "8g", 0.1328, 0.653, 0.5533], ["O", "8g", 0.1585, 0.1836, 0.2431]], "relaxed_in": "r²SCAN+U (U = 3 eV on Cu and 1 eV on V)", "starting_structure": "a measured one from the Crystallography Open Database"}, "ground_state": {"method": "r²SCAN+U", "program": "dft", "energy_above_hull_meV_per_atom": 0}, "notes_on_the_results": {"notes": ["By their coarse meshes of k-points, the list's energies can be several meV off.", "Spins are opposed in all of the Cu–Cu pairs at 3.17 Å and in half at 3.66 Å.", "This is the lowest state found from 81 collinear starts. The list's distances and energies, per Cu or V atom, are from rougher runs with fewer k-points, on the structure relaxed from parallel spins. With the full k-points, and relaxed only where that promised a gain, this state lies 9.6 meV per Cu or V atom below parallel spins. Relaxing this order promised next to no gain, so its structure is the one to which the parallel start relaxed. The list leaves out further states, from −7.4 up.", "The electrons with a U may settle in several states, and this is the lowest that a search found in this cell."]}}